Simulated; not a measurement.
{"formula": "Ba4Cu3O6Se", "space_group": "Im-3m", "property": "Bader charges", "method": {"name": "r²SCAN, with Bader's analysis of the density", "program": "our DFT code", "known_error": "In our tests on over 100 crystals, our DFT code's and VASP's mean charges of an element differed by 0.01 e in the median, and by about 0.3 e at most, in perchlorates, where our DFT code's match a calculation with all the electrons."}, "notes": ["A Bader charge is not an oxidation state: in a salt it's usually smaller, and in an alloy it also counts how the atoms share the space.", "Our own script averages the atoms' charges, and gives any maximum of the density on a bond between two like atoms of a non-metal or metalloid to those atoms.", "Electrons between the atoms, as in an electride, count as an atom's unless the density has a maximum there.", "The remaining notes are on the crystal's structure and ground state.", "r²SCAN binds monovalent Cu in oxides too weakly against divalent Cu and the metal, by about 0.1 eV for each Cu atom in our test against measurement. So it makes Cu₂O unstable against CuO and Cu, though the real one is stable."], "values": {"mean_charges_e": {"Ba": 1.49, "Cu": 0.96, "O": -1.24, "Se": -1.39}, "mean_basin_volumes_Å3": {"Ba": 23.3, "Cu": 12.0, "O": 12.5, "Se": 36.8}}, "structure": {"cell": {"a": 7.844}, "sites": [["Ba", "8c", 0.25, 0.25, 0.25], ["Cu", "6b", 0, 0.5, 0.5], ["O", "12d", 0.25, 0, 0.5], ["Se", "2a", 0, 0, 0]], "relaxed_in": "r²SCAN", "starting_structure": "a calculated one from the Materials Project"}, "ground_state": {"method": "r²SCAN", "program": "our DFT code", "energy_above_hull_meV_per_atom": 9, "magnetic_order": "none"}, "run_times": {"this_property": ["Our DFT code, r²SCAN single point with Bader charges (14 atoms, 8×8×8 k-mesh): 15 s on 4 vCPUs (AMD EPYC)."]}}